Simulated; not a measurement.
{"formula": "Hf3ZrV8", "space_group": "P3m1", "property": "relaxed structure and formation energy", "method": {"name": "r²SCAN", "program": "dft", "known_error": "On magnetic metals in our tests, it missed measured formation enthalpies by 0.08 eV per atom and volumes by 2% on average. Its competing phases and elements may have used any of our builds. Put on one zero, their energies agreed within 0.13 meV per atom in nine of ten, but about one magnetic run in fifty ended in another state."}, "notes": ["A learned potential took the relaxation's first steps, and DFT finished it. No distortion of lower symmetry was looked for, except any that an order of spins or orbitals brings, so the crystal may be unstable against one.", "The values with spin–orbit coupling rest on a further run, with no atom moved and the spins started along c. All the others leave it out.", "The hull is built from a list of measured and predicted phases of these elements, in the same method. Most of those were relaxed by a learned potential and then loosely by DFT, which in a few left the potential's cell as it was.", "In our tests the cohesive energies of 22 transition metals missed by 0.4 eV per atom on average, and a compound carries its elements' errors in proportion.", "The states at the Fermi level are averaged over about 0.1 eV.", "A label such as Hf1 counts that element's sites, in the structure's order.", "The formation energy is relative to hcp Hf, ω-Zr (lower in r²SCAN than its usual form) and bcc V.", "Our list of phases has no other structure of this formula, so none was compared.", "r²SCAN can give a metal moments that are too large, or that the real one lacks, and can choose the wrong order."], "caution": "Some of these results are doubtful; see the notes after them.", "values": {"formation_energy_eV_per_atom": 0.031, "energy_above_hull_meV_per_atom": 34, "cohesive_energy_eV_per_atom": 5.15, "band_gap_eV": 0.0, "states_at_fermi_level_per_eV_per_atom": 1.3, "unenhanced_sommerfeld_coefficient_mJ_per_K2_per_mol_of_atoms": 3.07, "density_g_per_cm3": 8.56, "volume_Å3_per_atom": 16.72, "magnetic_order": "ferrimagnetic", "kind_of_order_is_decided_in_this_method": true, "net_moment_μB_per_formula_unit": 3.98, "formation_energy_with_spin_orbit_eV_per_atom": 0.026, "band_gap_with_spin_orbit_eV": 0.0, "states_at_fermi_level_with_spin_orbit_per_eV_per_atom": 1.3, "dimensions_of_bonding": 3, "is_polar": true, "nearest_neighbours_Å": {"V–V": 2.57, "Hf–V": 3.04, "Zr–V": 3.04}, "neighbours": {"Hf1": "12 V (3 at 3.04, 6 at 3.05 and 3 at 3.11 Å), 1 Hf at 3.19 Å and 3 Zr at 3.20 Å", "Hf2": "12 V (9 at 3.04 and 3 at 3.08 Å) and 4 Hf at 3.19 Å", "Hf3": "12 V (9 at 3.04 and 3 at 3.07 Å), 3 Hf at 3.19 Å and 1 Zr at 3.20 Å", "Zr": "12 V (3 at 3.04, 6 at 3.05 and 3 at 3.11 Å) and 4 Hf at 3.20 Å", "V1": "6 V (3 at 2.61 and 3 at 2.62 Å) and 6 Hf at 3.04 Å [icosahedron]", "V2": "6 V (3 at 2.64 and 3 at 2.65 Å), 3 Hf at 3.04 Å and 3 Zr at 3.04 Å [icosahedron]", "V3": "6 V (2 at 2.57, 3 at 2.61 and 1 at 2.64 Å), 5 Hf (2 at 3.04, 2 at 3.05 and 1 at 3.07 Å) and 1 Zr at 3.11 Å [icosahedron]", "V4": "6 V (2 at 2.57, 3 at 2.62 and 1 at 2.65 Å), 4 Hf (2 at 3.04, 1 at 3.08 and 1 at 3.11 Å) and 2 Zr at 3.05 Å [icosahedron]"}, "lowest_mixture_of_other_formulas": [{"formula": "V", "share_of_atoms": 0.667}, {"formula": "Hf", "share_of_atoms": 0.208}, {"formula": "HfZr2", "space_group": "P6/mmm", "share_of_atoms": 0.125, "formation_energy_eV_per_atom": -0.03, "structure_is_from": "OQMD"}], "energy_above_that_mixture_meV_per_atom": 34}, "structure": {"cell": {"a": 5.183, "c": 8.622}, "sites": [["Hf", "1a", 0, 0, 0], ["Hf", "1a", 0, 0, 0.3702], ["Hf", "1b", "1/3", "2/3", 0.4984], ["Zr", "1b", "1/3", "2/3", 0.8698], ["V", "1c", "2/3", "1/3", 0.4341], ["V", "1c", "2/3", "1/3", 0.9349], ["V", "3d", 0.4986, 0.5014, 0.1864], ["V", "3d", 0.8349, 0.1651, 0.683]], "relaxed_in": "r²SCAN", "before_relaxation": {"source": "a calculated one from the Alexandria database", "space_group": "P3m1", "cell": {"a": 5.222, "c": 8.305}, "sites": [["Hf", "1a", 0, 0, 0], ["Hf", "1a", 0, 0, 0.372], ["Hf", "1b", "1/3", "2/3", 0.4981], ["Zr", "1b", "1/3", "2/3", 0.8717], ["V", "1c", "2/3", "1/3", 0.435], ["V", "1c", "2/3", "1/3", 0.9357], ["V", "3d", 0.4966, 0.5034, 0.1869], ["V", "3d", 0.8372, 0.1628, 0.6842]]}}, "notes_on_the_results": {"notes": ["In a separate calculation of its elastic constants at 0 K, a strain lowered the structure's energy, so it came out mechanically unstable. These values are for it undistorted.", "The relaxed crystal is itself among the listed phases, one from Alexandria."]}, "run_times": {"relaxation_and_ground_state": ["The learned potential PET-OMat, first guess at the structure, which DFT may not use (12 atoms): 9 s on 4 vCPUs (AMD EPYC).", "r²SCAN single point (12 atoms, 75 k-points, spin-polarised): 5.5 min on 4 vCPUs (AMD EPYC).", "r²SCAN single point, 4 runs (12 atoms, 288 k-points, spin-polarised, light settings): 2.6 to 6.7 min each on 16 vCPUs (AMD EPYC), summing to 18 min.", "r²SCAN single point (12 atoms, 288 k-points, spin-polarised, light settings): 9.4 min on 32 vCPUs (AMD EPYC).", "r²SCAN relaxation, 4 runs (spin-polarised): from 76 s (12 atoms, 240 k-points, 10 steps) to 1.8 min (12 atoms, 243 k-points, 11 steps) on 16 vCPUs (AMD EPYC), summing to 5.8 min.", "r²SCAN single point (12 atoms, 288 k-points, light settings): 19 s on 4 vCPUs (AMD EPYC).", "r²SCAN single point, 48 runs (spin-polarised): from 15 s to 3.5 min (both of those: 12 atoms, 288 k-points, light settings) on 16 vCPUs (AMD EPYC), summing to 53 min.", "r²SCAN single point, with its SCF unconverged (12 atoms, 288 k-points, spin-polarised, light settings): 11 min on 16 vCPUs (AMD EPYC).", "r²SCAN single point with band energies (12 atoms, 450 k-points, bands at 173 k-points, spin-polarised): 63 s on 16 vCPUs (AMD EPYC).", "r²SCAN single point with density of states (12 atoms, 144 k-points, 1,152-point k-mesh for the density of states, spin-polarised): 31 s on 16 vCPUs (AMD EPYC).", "r²SCAN+SOC single point with density of states (12 atoms, 144 k-points, 1,152-point k-mesh for the density of states): 1.8 min on 16 vCPUs (AMD EPYC).", "Together these used 30 vCPU-hours."]}}